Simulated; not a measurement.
{"formula": "MgCm2VO6", "space_group": "C2/m", "property": "band gap", "method": {"name": "HSE06, without phonons or spin–orbit coupling, but for the values that name the coupling", "program": "dft", "known_error": "We have no test on such magnets, and in our tests on four magnetic dioxides of actinides HSE06 missed the measured gap by 0.3 eV on average."}, "notes": ["Excitations within a partly filled d shell can absorb light far below this gap.", "That is with the moments along c, and is only an estimate, since a magnet's band edges may be other states in the two methods.", "Coordinates of k are in the reciprocal axes of the conventional cell.", "The remaining notes are on the crystal's structure and ground state.", "Nearly all the compounds of Cm from which the hull is built are copies of like elements' compounds, so a missing competing phase is likelier than usual.", "r²SCAN+U can choose the wrong magnetic order, or give one to a crystal that really has none.", "With a U, an order of the d orbitals can distort a crystal far more than it really does."], "values": {"band_gap_eV": 2.66, "gap_type": "direct", "valence_top_at": "zone-boundary point k = (0.5, 0.5, −0.5)", "conduction_bottom_at": "zone-boundary point k = (0.5, 0.5, −0.5)", "least_direct_gap_eV": 2.66, "band_gap_with_spin_orbit_eV": 2.65, "sizes_of_the_largest_moments_within_atomic_spheres_μB": {"Cm": 6.44, "V": 0.78}}, "structure": {"cell": {"a": 9.441, "b": 5.478, "c": 5.529, "beta": 125.81}, "sites": [["Mg", "2a", 0, 0, 0], ["Cm", "4i", 0.2501, 0, 0.77], ["V", "2d", 0, 0.5, 0.5], ["O", "4i", 0.2645, 0, 0.3595], ["O", "8j", 0.0558, 0.2536, 0.801]], "relaxed_in": "r²SCAN+U (U = 1 eV on V)", "starting_structure": "a guess, made by putting other elements into another crystal's structure, with its cell estimated from like compounds, by learned potentials and a fit to DFT's volumes"}, "ground_state": {"method": "r²SCAN+U", "program": "dft", "energy_above_hull_meV_per_atom": 11, "band_gap_eV": 1.06, "band_gap_with_spin_orbit_eV": 1.04, "magnetic_order": "ferrimagnetic"}, "notes_on_the_results": {"notes": ["Both edges belong to the majority spin.", "The gap with spin–orbit coupling is HSE06's, less the 0.01 eV that the coupling takes from the gap in r²SCAN+U on this structure.", "The remaining notes are on the crystal's structure and ground state.", "The crystal's relaxation began in space group R-3 with 10 atoms in the primitive cell, and didn't keep that symmetry."]}, "run_times": {"this_property": ["HSE06 single point (10 atoms, 4×4×4 k-mesh, spin-polarised): 89 s on 16 vCPUs (AMD EPYC)."]}}